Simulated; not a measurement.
{"formula": "C20H17O2P", "space_group": "Cc", "property": "spin–orbit splittings at the band edges", "method": {"name": "r²SCAN with spin–orbit coupling", "program": "dft", "known_error": "In our tests on 11 semiconductors with no atom heavier than tellurium, r²SCAN's split-off energies were typically 5% under the measured ones (in Carrier and Wei, arXiv:cond-mat/0403409), while its gaps are usually too narrow, and its spin splittings have had only one test against measurement (Sakano et al., arXiv:1205.3005)."}, "notes": ["The bands, and so the gap, were made self-consistent with spin–orbit coupling, with no atom moved.", "Coordinates of k are in the reciprocal axes of the conventional cell.", "The remaining notes are on the crystal's structure and ground state.", "In a crystal of molecules, the gap in r²SCAN+rVV10 was typically 35 to 45% narrower than by G₀W₀ in our tests."], "values": {"r²SCAN_gap_without_the_coupling_eV": 3.31, "r²SCAN_gap_with_the_coupling_eV": 3.31, "valence_top_at": "near k = (0.04, 0.04, −0.29)", "conduction_bottom_at": "zone-boundary point k = (0, 1, 0)", "valence_spin_splitting_meV": 0, "conduction_spin_splitting_meV": 0, "conduction_spin_splitting_coefficient_α_eV_Å": "under 0.05"}, "structure": {"cell": {"a": 11.899, "b": 17.429, "c": 8.419, "beta": 116.19}, "sites": [["C", "4a", 0, 0.0054, 0], ["C", "4a", 0.0049, 0.435, 0.3611], ["C", "4a", 0.0498, 0.0778, 0.0023], ["C", "4a", 0.0608, 0.0595, 0.4817], ["C", "4a", 0.0667, 0.3701, 0.3442], ["C", "4a", 0.0682, 0.49, 0.4894], ["C", "4a", 0.161, 0.0853, 0.9862], ["C", "4a", 0.1724, 0.0524, 0.4658], ["C", "4a", 0.1826, 0.1985, 0.441], ["C", "4a", 0.1949, 0.4805, 0.6015], ["C", "4a", 0.1946, 0.3608, 0.4558], ["C", "4a", 0.2101, 0.3177, 0.0914], ["C", "4a", 0.2222, 0.0206, 0.9686], ["C", "4a", 0.2283, 0.3196, 0.9392], ["C", "4a", 0.2397, 0.1204, 0.4455], ["C", "4a", 0.258, 0.4163, 0.5844], ["C", "4a", 0.2961, 0.2801, 0.2425], ["C", "4a", 0.3312, 0.2829, 0.9364], ["C", "4a", 0.4004, 0.2442, 0.24], ["C", "4a", 0.4168, 0.245, 0.0869], ["H", "4a", 0.0035, 0.1285, 0.0196], ["H", "4a", 0.0145, 0.3271, 0.2457], ["H", "4a", 0.0174, 0.4605, 1.0015], ["H", "4a", 0.0208, 0.1154, 0.481], ["H", "4a", 0.092, 0.2035, 0.3233], ["H", "4a", 0.1299, 0.3466, 0.0927], ["H", "4a", 0.1625, 0.2051, 0.5555], ["H", "4a", 0.163, 0.3509, 0.8238], ["H", "4a", 0.2002, 0.1418, 0.9894], ["H", "4a", 0.2448, 0.4772, 0.2027], ["H", "4a", 0.3091, 0.0253, 0.9572], ["H", "4a", 0.3565, 0.4081, 0.6721], ["H", "4a", 0.3468, 0.284, 0.8188], ["H", "4a", 0.4063, 0.0572, 0.7733], ["H", "4a", 0.4143, 0.499, 0.0144], ["H", "4a", 0.4671, 0.2157, 0.3582], ["H", "4a", 0.4966, 0.216, 0.0841], ["P", "4a", 0.2833, 0.278, 0.4484], ["O", "4a", 0.3378, 0.1141, 0.4333], ["O", "4a", 0.4093, 0.2756, 0.6044]], "relaxed_in": "r²SCAN+rVV10", "starting_structure": "a measured one from the Crystallography Open Database"}, "ground_state": {"method": "r²SCAN+rVV10", "program": "dft", "energy_above_hull_meV_per_atom": 180, "magnetic_order": "none"}, "notes_on_the_results": {"notes": ["Without the coupling, neither edge is a threefold level that lies clear of the other bands, so no split-off energy is given.", "Spins at the valence edge: the band's two branches lie within 1 meV of each other. The edge lies 0.186 Å⁻¹ from the zone-boundary point k = (0, 0, 0.5), where time reversal makes them meet, and 6.5 meV higher than the band there. That is more than the splitting, so the edge has been moved by something else, and no linear coefficient describes it.", "Spins at the conduction edge: the band's two branches lie within 1 meV of each other. Near the zone-boundary point k = (0, 1, 0) they have no splitting that is linear in k, or one with a coefficient under 0.05 eV Å.", "The remaining notes are on the crystal's structure and ground state.", "Its volume ends 6% smaller than in the measured structure from which it began. The calculation leaves out thermal and zero-point expansion."]}, "run_times": {"this_property": ["r²SCAN single point, 2 runs (80 atoms): 8 s (18 k-points) and 28 s (60 k-points) on 16 vCPUs (AMD EPYC).", "r²SCAN single point with band energies, 2 runs (80 atoms, 18 k-points): 32 s (bands at 16 k-points) and 79 s (bands at 46 k-points) on 16 vCPUs (Intel Xeon).", "r²SCAN+SOC single point with band energies (80 atoms, 18 k-points, with a search for the band edges over many further k-points): 1.9 min on 16 vCPUs (AMD EPYC).", "Together these used 70 vCPU-minutes."]}}